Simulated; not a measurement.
{"series": "A free film of Hf0.5Zr0.5O2 with faces that come from the fluorite cube's {100}, 6 layers of cations thick, at its crystal's own lattice, with 4 × (H2O taken up) on each face of the cell", "what_changes": "the phase and its face", "about": "These values are gathered from the members' own records, and the series may have further members that aren't given here. A pair of members is compared in the methods that have both. The methods disagree on it if two put it in opposite orders, each by more than any stated margin, and it's otherwise too close to tell if one is within that margin. Signs are counted likewise. A percentage is null where the mean size is within the margin. Agreement between methods doesn't show that they're right.", "quantities": [{"quantity": "the mean surface energy of its two faces, against free H2O at 0 K, in J/m²", "methods_and_checks": ["Single points, in VASP unless another code is named, on r²SCAN+rVV10 structures that the learned potential PET-MAD searched, at 0 K with static nuclei. One-shot HSE06 is HSE06's energy and levels on r²SCAN+rVV10's orbitals, without self-consistency. r²SCAN+rVV10's adsorption energies of water, with no vibrations, against 10 heats measured on oxides' powders: 39% off on average (our mark is 25%), and 10 are too large in size; the changes between them are 59% off (mark 50%), and 26 of 33 go the right way. This missed our marks. r²SCAN+rVV10's adsorption energies of water and ammonia, with no vibrations, against 6 from thermal desorption off single faces of TiO2 and MgO: 24% off on average (our mark is 25%), and 5 are too large in size; the changes between them are 40% off (mark 50%), and 6 of 6 go the right way. This met our marks. r²SCAN+rVV10's surface energies with water, against 7 measured on powders: 62% off on average (our mark is 25%), and 0 are too large in size; the changes between them are 92% off (mark 50%), and 13 of 17 go the right way. This missed our marks. A search with twice the effort, from another seed, found a lower form, by over 0.02 J/m², in 3 of 34 films with an ending or moved ions that keep their phase. The largest gain was 0.09 J/m², or 8% of their mean surface energy. The records give the forms so found, but a film with no such start may have missed as much."], "members": [{"member": "antipolar orthorhombic (Pbca), (100)", "note": "The bare film that its change counts from is only metastable, 0.36 J/m² over one that has left the phase, in r²SCAN+rVV10. Some of its molecules are on no cation, and its levels depend on how those are turned, so they aren't compared.", "r²SCAN+rVV10": -0.998, "r²SCAN": -0.901, "PBEsol": -1.056, "LDA": -1.79, "one-shot HSE06": -0.632, "HSE06": -0.646}, {"member": "monoclinic (P2₁/c), (001)", "note": "Some of its molecules are on no cation, and its levels depend on how those are turned, so they aren't compared.", "r²SCAN+rVV10": -1.042, "r²SCAN": -0.947, "PBEsol": -1.071, "LDA": -1.742, "one-shot HSE06": -0.668, "HSE06": -0.681}, {"member": "monoclinic (P2₁/c), (010)", "note": "Some of its molecules are on no cation, and its levels depend on how those are turned, so they aren't compared.", "r²SCAN+rVV10": -1.082, "r²SCAN": -0.994, "PBEsol": -1.117, "LDA": -1.788, "one-shot HSE06": -0.745, "HSE06": -0.759}, {"member": "monoclinic (P2₁/c), (100)", "note": "It lies on another cut of the crystal than the one that breaks the fewest bonds, on which it ended higher or left its phase. Like films may lie on either cut, and a difference between them can be mainly due to that. The bare film that its change counts from lies on another cut of the crystal, so that change includes rearranging the film from one cut to the other. Some of its molecules are on no cation, and its levels depend on how those are turned, so they aren't compared.", "r²SCAN+rVV10": -1.038, "r²SCAN": -0.951, "PBEsol": -1.033, "LDA": -1.697, "one-shot HSE06": -0.686, "HSE06": -0.7}, {"member": "polar orthorhombic (Pca2₁), (001)", "note": "It has left its phase, as it was cut, and its middle fits the monoclinic (P2₁/c) crystal. Some of its molecules are on no cation, and its levels depend on how those are turned, so they aren't compared."}, {"member": "polar orthorhombic (Pca2₁), (010)", "note": "The bare film that its change counts from is only metastable, 0.40 J/m² over one that has left the phase, in r²SCAN+rVV10. Some of its molecules are on no cation, and its levels depend on how those are turned, so they aren't compared.", "r²SCAN+rVV10": -1.038, "r²SCAN": -0.933, "PBEsol": -1.089, "LDA": -1.825, "one-shot HSE06": -0.657, "HSE06": -0.67}, {"member": "polar orthorhombic (Pca2₁), (100)", "note": "The bare film that its change counts from is only metastable, 0.04 J/m² over one that has left the phase, in r²SCAN+rVV10. Some of its molecules are on no cation, and its levels depend on how those are turned, so they aren't compared.", "r²SCAN+rVV10": -1.081, "r²SCAN": -0.977, "PBEsol": -1.063, "LDA": -1.764, "one-shot HSE06": -0.701, "HSE06": -0.714}, {"member": "tetragonal (P4₂/nmc), (001)", "note": "A film that we count as having left this phase is 0.34 J/m² lower in r²SCAN+rVV10. Any faces with which it leaves its phase are passed over, so its faces needn't be those that it has at other thicknesses. The bare film that its change counts from is only metastable, 0.13 J/m² over one that has left the phase, in r²SCAN+rVV10. Some of its molecules are on no cation, and its levels depend on how those are turned, so they aren't compared.", "r²SCAN+rVV10": -0.901, "r²SCAN": -0.783, "PBEsol": -0.989, "LDA": -1.763, "one-shot HSE06": -0.46, "HSE06": -0.474}, {"member": "tetragonal (P4₂/nmc), (110)", "note": "The bare film that its change counts from is only metastable, 0.64 J/m² over one that has left the phase, in r²SCAN+rVV10. Some of its molecules are on no cation, and its levels depend on how those are turned, so they aren't compared.", "r²SCAN+rVV10": -1.174, "r²SCAN": -1.071, "PBEsol": -1.191, "LDA": -1.891, "one-shot HSE06": -0.779, "HSE06": -0.792}], "agreement": {"margin": 0.02, "all methods": {"on_each_member's_sign": {"agree": 8, "disagree": 0}, "on_each_pair's_order": {"agree": 13, "disagree": 8, "too_close_to_tell": 7}}, "r²SCAN against r²SCAN+rVV10": {"on_each_member's_sign": {"agree": 8, "disagree": 0}, "on_each_pair's_order": {"agree": 24, "disagree": 0, "too_close_to_tell": 4}, "mean_difference": 0.0996, "mean_absolute_difference_as_percent_of_the_mean_size": 9.5, "mean_absolute_difference_in_changes_between_members_as_percent_of_their_mean_size": 13.6}, "PBEsol against r²SCAN+rVV10": {"on_each_member's_sign": {"agree": 8, "disagree": 0}, "on_each_pair's_order": {"agree": 19, "disagree": 2, "too_close_to_tell": 7}, "mean_difference": -0.0319, "mean_absolute_difference_as_percent_of_the_mean_size": 3.6, "mean_absolute_difference_in_changes_between_members_as_percent_of_their_mean_size": 47.3}, "LDA against r²SCAN+rVV10": {"on_each_member's_sign": {"agree": 8, "disagree": 0}, "on_each_pair's_order": {"agree": 15, "disagree": 7, "too_close_to_tell": 6}, "mean_difference": -0.738, "mean_absolute_difference_as_percent_of_the_mean_size": 70.7, "mean_absolute_difference_in_changes_between_members_as_percent_of_their_mean_size": 90.8}, "one-shot HSE06 against r²SCAN+rVV10": {"on_each_member's_sign": {"agree": 8, "disagree": 0}, "on_each_pair's_order": {"agree": 23, "disagree": 0, "too_close_to_tell": 5}, "mean_difference": 0.378, "mean_absolute_difference_as_percent_of_the_mean_size": 36.2, "mean_absolute_difference_in_changes_between_members_as_percent_of_their_mean_size": 40.3}, "HSE06 against r²SCAN+rVV10": {"on_each_member's_sign": {"agree": 8, "disagree": 0}, "on_each_pair's_order": {"agree": 23, "disagree": 0, "too_close_to_tell": 5}, "mean_difference": 0.365, "mean_absolute_difference_as_percent_of_the_mean_size": 34.9, "mean_absolute_difference_in_changes_between_members_as_percent_of_their_mean_size": 40.7}}}, {"quantity": "the film's energy over the compound's usual crystal, against free H2O at 0 K, in meV per cation", "methods_and_checks": ["Single points, in VASP unless another code is named, on r²SCAN+rVV10 structures that the learned potential PET-MAD searched, at 0 K with static nuclei. One-shot HSE06 is HSE06's energy and levels on r²SCAN+rVV10's orbitals, without self-consistency. r²SCAN+rVV10's adsorption energies of water, with no vibrations, against 10 heats measured on oxides' powders: 39% off on average (our mark is 25%), and 10 are too large in size; the changes between them are 59% off (mark 50%), and 26 of 33 go the right way. This missed our marks. r²SCAN+rVV10's adsorption energies of water and ammonia, with no vibrations, against 6 from thermal desorption off single faces of TiO2 and MgO: 24% off on average (our mark is 25%), and 5 are too large in size; the changes between them are 40% off (mark 50%), and 6 of 6 go the right way. This met our marks. r²SCAN+rVV10's surface energies with water, against 7 measured on powders: 62% off on average (our mark is 25%), and 0 are too large in size; the changes between them are 92% off (mark 50%), and 13 of 17 go the right way. This missed our marks. A search with twice the effort, from another seed, found a lower form, by over 0.02 J/m², in 3 of 34 films with an ending or moved ions that keep their phase. The largest gain was 0.09 J/m², or 8% of their mean surface energy. The records give the forms so found, but a film with no such start may have missed as much."], "members": [{"member": "antipolar orthorhombic (Pbca), (100)", "note": "The bare film that its change counts from is only metastable, 0.36 J/m² over one that has left the phase, in r²SCAN+rVV10. Some of its molecules are on no cation, and its levels depend on how those are turned, so they aren't compared.", "r²SCAN+rVV10": -253.7, "r²SCAN": -207.7, "PBEsol": -250.4, "LDA": -467.1, "one-shot HSE06": -119.6, "HSE06": -122.8}, {"member": "monoclinic (P2₁/c), (001)", "note": "Some of its molecules are on no cation, and its levels depend on how those are turned, so they aren't compared.", "r²SCAN+rVV10": -287.8, "r²SCAN": -261.8, "PBEsol": -296.4, "LDA": -481.8, "one-shot HSE06": -184.7, "HSE06": -188.3}, {"member": "monoclinic (P2₁/c), (010)", "note": "Some of its molecules are on no cation, and its levels depend on how those are turned, so they aren't compared.", "r²SCAN+rVV10": -298.8, "r²SCAN": -274.7, "PBEsol": -308.7, "LDA": -494.1, "one-shot HSE06": -205.9, "HSE06": -209.6}, {"member": "monoclinic (P2₁/c), (100)", "note": "It lies on another cut of the crystal than the one that breaks the fewest bonds, on which it ended higher or left its phase. Like films may lie on either cut, and a difference between them can be mainly due to that. The bare film that its change counts from lies on another cut of the crystal, so that change includes rearranging the film from one cut to the other. Some of its molecules are on no cation, and its levels depend on how those are turned, so they aren't compared.", "r²SCAN+rVV10": -296.3, "r²SCAN": -271.4, "PBEsol": -294.8, "LDA": -484.3, "one-shot HSE06": -195.8, "HSE06": -199.9}, {"member": "polar orthorhombic (Pca2₁), (001)", "note": "It has left its phase, as it was cut, and its middle fits the monoclinic (P2₁/c) crystal. Some of its molecules are on no cation, and its levels depend on how those are turned, so they aren't compared.", "r²SCAN+rVV10": -249.7, "r²SCAN": -217.7, "PBEsol": -252.4, "LDA": -461.0, "one-shot HSE06": -153.4, "HSE06": -157.4}, {"member": "polar orthorhombic (Pca2₁), (010)", "note": "The bare film that its change counts from is only metastable, 0.40 J/m² over one that has left the phase, in r²SCAN+rVV10. Some of its molecules are on no cation, and its levels depend on how those are turned, so they aren't compared.", "r²SCAN+rVV10": -248.0, "r²SCAN": -203.3, "PBEsol": -245.7, "LDA": -460.9, "one-shot HSE06": -115.3, "HSE06": -118.6}, {"member": "polar orthorhombic (Pca2₁), (100)", "note": "The bare film that its change counts from is only metastable, 0.04 J/m² over one that has left the phase, in r²SCAN+rVV10. Some of its molecules are on no cation, and its levels depend on how those are turned, so they aren't compared.", "r²SCAN+rVV10": -248.0, "r²SCAN": -204.6, "PBEsol": -226.7, "LDA": -424.6, "one-shot HSE06": -119.8, "HSE06": -123.0}, {"member": "tetragonal (P4₂/nmc), (001)", "note": "A film that we count as having left this phase is 0.34 J/m² lower in r²SCAN+rVV10. Any faces with which it leaves its phase are passed over, so its faces needn't be those that it has at other thicknesses. The bare film that its change counts from is only metastable, 0.13 J/m² over one that has left the phase, in r²SCAN+rVV10. Some of its molecules are on no cation, and its levels depend on how those are turned, so they aren't compared.", "r²SCAN+rVV10": -145.8, "r²SCAN": -95.1, "PBEsol": -157.1, "LDA": -385.5, "one-shot HSE06": 3.0, "HSE06": -2.1}, {"member": "tetragonal (P4₂/nmc), (110)", "note": "The bare film that its change counts from is only metastable, 0.64 J/m² over one that has left the phase, in r²SCAN+rVV10. Some of its molecules are on no cation, and its levels depend on how those are turned, so they aren't compared.", "r²SCAN+rVV10": -225.4, "r²SCAN": -178.0, "PBEsol": -218.2, "LDA": -431.2, "one-shot HSE06": -86.5, "HSE06": -91.2}], "agreement": {"margin": 3.0, "all methods": {"on_each_member's_sign": {"agree": 8, "disagree": 0, "too_close_to_tell": 1}, "on_each_pair's_order": {"agree": 28, "disagree": 3, "too_close_to_tell": 5}}, "r²SCAN against r²SCAN+rVV10": {"on_each_member's_sign": {"agree": 9, "disagree": 0}, "on_each_pair's_order": {"agree": 31, "disagree": 1, "too_close_to_tell": 4}, "mean_difference": 37.7, "mean_absolute_difference_as_percent_of_the_mean_size": 15.1, "mean_absolute_difference_in_changes_between_members_as_percent_of_their_mean_size": 24.9}, "PBEsol against r²SCAN+rVV10": {"on_each_member's_sign": {"agree": 9, "disagree": 0}, "on_each_pair's_order": {"agree": 30, "disagree": 0, "too_close_to_tell": 6}, "mean_difference": 0.344, "mean_absolute_difference_as_percent_of_the_mean_size": 3.0, "mean_absolute_difference_in_changes_between_members_as_percent_of_their_mean_size": 23.1}, "LDA against r²SCAN+rVV10": {"on_each_member's_sign": {"agree": 9, "disagree": 0}, "on_each_pair's_order": {"agree": 30, "disagree": 1, "too_close_to_tell": 5}, "mean_difference": -204.0, "mean_absolute_difference_as_percent_of_the_mean_size": 81.5, "mean_absolute_difference_in_changes_between_members_as_percent_of_their_mean_size": 42.0}, "one-shot HSE06 against r²SCAN+rVV10": {"on_each_member's_sign": {"agree": 8, "disagree": 0, "too_close_to_tell": 1}, "on_each_pair's_order": {"agree": 30, "disagree": 1, "too_close_to_tell": 5}, "mean_difference": 120.0, "mean_absolute_difference_as_percent_of_the_mean_size": 47.7, "mean_absolute_difference_in_changes_between_members_as_percent_of_their_mean_size": 49.3}, "HSE06 against r²SCAN+rVV10": {"on_each_member's_sign": {"agree": 8, "disagree": 0, "too_close_to_tell": 1}, "on_each_pair's_order": {"agree": 30, "disagree": 1, "too_close_to_tell": 5}, "mean_difference": 116.0, "mean_absolute_difference_as_percent_of_the_mean_size": 46.2, "mean_absolute_difference_in_changes_between_members_as_percent_of_their_mean_size": 48.6}}}, {"quantity": "the energy of the change from the bare film, against free H2O at 0 K, in eV for each (H2O taken up)", "methods_and_checks": ["Single points, in VASP unless another code is named, on r²SCAN+rVV10 structures that the learned potential PET-MAD searched, at 0 K with static nuclei. One-shot HSE06 is HSE06's energy and levels on r²SCAN+rVV10's orbitals, without self-consistency. r²SCAN+rVV10's adsorption energies of water, with no vibrations, against 10 heats measured on oxides' powders: 39% off on average (our mark is 25%), and 10 are too large in size; the changes between them are 59% off (mark 50%), and 26 of 33 go the right way. This missed our marks. r²SCAN+rVV10's adsorption energies of water and ammonia, with no vibrations, against 6 from thermal desorption off single faces of TiO2 and MgO: 24% off on average (our mark is 25%), and 5 are too large in size; the changes between them are 40% off (mark 50%), and 6 of 6 go the right way. This met our marks. r²SCAN+rVV10's surface energies with water, against 7 measured on powders: 62% off on average (our mark is 25%), and 0 are too large in size; the changes between them are 92% off (mark 50%), and 13 of 17 go the right way. This missed our marks. A search with twice the effort, from another seed, found a lower form, by over 0.02 J/m², in 3 of 34 films with an ending or moved ions that keep their phase. The largest gain was 0.09 J/m², or 8% of their mean surface energy. The records give the forms so found, but a film with no such start may have missed as much."], "members": [{"member": "antipolar orthorhombic (Pbca), (100)", "note": "The bare film that its change counts from is only metastable, 0.36 J/m² over one that has left the phase, in r²SCAN+rVV10. Some of its molecules are on no cation, and its levels depend on how those are turned, so they aren't compared.", "r²SCAN+rVV10": -1.338, "r²SCAN": -1.195, "PBEsol": -1.194, "LDA": -1.59, "one-shot HSE06": -1.026, "HSE06": -1.03}, {"member": "monoclinic (P2₁/c), (001)", "note": "Some of its molecules are on no cation, and its levels depend on how those are turned, so they aren't compared.", "r²SCAN+rVV10": -1.231, "r²SCAN": -1.086, "PBEsol": -1.117, "LDA": -1.514, "one-shot HSE06": -0.918, "HSE06": -0.922}, {"member": "monoclinic (P2₁/c), (010)", "note": "Some of its molecules are on no cation, and its levels depend on how those are turned, so they aren't compared.", "r²SCAN+rVV10": -1.148, "r²SCAN": -1.019, "PBEsol": -1.042, "LDA": -1.424, "one-shot HSE06": -0.871, "HSE06": -0.876}, {"member": "monoclinic (P2₁/c), (100)", "note": "It lies on another cut of the crystal than the one that breaks the fewest bonds, on which it ended higher or left its phase. Like films may lie on either cut, and a difference between them can be mainly due to that. The bare film that its change counts from lies on another cut of the crystal, so that change includes rearranging the film from one cut to the other. Some of its molecules are on no cation, and its levels depend on how those are turned, so they aren't compared.", "r²SCAN+rVV10": -1.328, "r²SCAN": -1.193, "PBEsol": -1.169, "LDA": -1.547, "one-shot HSE06": -1.029, "HSE06": -1.034}, {"member": "polar orthorhombic (Pca2₁), (010)", "note": "The bare film that its change counts from is only metastable, 0.40 J/m² over one that has left the phase, in r²SCAN+rVV10. Some of its molecules are on no cation, and its levels depend on how those are turned, so they aren't compared.", "r²SCAN+rVV10": -1.342, "r²SCAN": -1.2, "PBEsol": -1.199, "LDA": -1.595, "one-shot HSE06": -1.032, "HSE06": -1.036}, {"member": "polar orthorhombic (Pca2₁), (100)", "note": "The bare film that its change counts from is only metastable, 0.04 J/m² over one that has left the phase, in r²SCAN+rVV10. Some of its molecules are on no cation, and its levels depend on how those are turned, so they aren't compared.", "r²SCAN+rVV10": -1.176, "r²SCAN": -1.026, "PBEsol": -1.037, "LDA": -1.427, "one-shot HSE06": -0.857, "HSE06": -0.861}, {"member": "tetragonal (P4₂/nmc), (001)", "note": "A film that we count as having left this phase is 0.34 J/m² lower in r²SCAN+rVV10. Any faces with which it leaves its phase are passed over, so its faces needn't be those that it has at other thicknesses. The bare film that its change counts from is only metastable, 0.13 J/m² over one that has left the phase, in r²SCAN+rVV10. Some of its molecules are on no cation, and its levels depend on how those are turned, so they aren't compared.", "r²SCAN+rVV10": -1.041, "r²SCAN": -0.884, "PBEsol": -0.954, "LDA": -1.387, "one-shot HSE06": -0.703, "HSE06": -0.709}, {"member": "tetragonal (P4₂/nmc), (110)", "note": "The bare film that its change counts from is only metastable, 0.64 J/m² over one that has left the phase, in r²SCAN+rVV10. Some of its molecules are on no cation, and its levels depend on how those are turned, so they aren't compared.", "r²SCAN+rVV10": -1.378, "r²SCAN": -1.224, "PBEsol": -1.249, "LDA": -1.669, "one-shot HSE06": -1.06, "HSE06": -1.065}], "agreement": {"margin": 0.03, "all methods": {"on_each_member's_sign": {"agree": 8, "disagree": 0}, "on_each_pair's_order": {"agree": 22, "disagree": 0, "too_close_to_tell": 6}}, "r²SCAN against r²SCAN+rVV10": {"on_each_member's_sign": {"agree": 8, "disagree": 0}, "on_each_pair's_order": {"agree": 22, "disagree": 0, "too_close_to_tell": 6}, "mean_difference": 0.144, "mean_absolute_difference_as_percent_of_the_mean_size": 11.6, "mean_absolute_difference_in_changes_between_members_as_percent_of_their_mean_size": 8.1}, "PBEsol against r²SCAN+rVV10": {"on_each_member's_sign": {"agree": 8, "disagree": 0}, "on_each_pair's_order": {"agree": 24, "disagree": 0, "too_close_to_tell": 4}, "mean_difference": 0.128, "mean_absolute_difference_as_percent_of_the_mean_size": 10.2, "mean_absolute_difference_in_changes_between_members_as_percent_of_their_mean_size": 20.2}, "LDA against r²SCAN+rVV10": {"on_each_member's_sign": {"agree": 8, "disagree": 0}, "on_each_pair's_order": {"agree": 24, "disagree": 0, "too_close_to_tell": 4}, "mean_difference": -0.271, "mean_absolute_difference_as_percent_of_the_mean_size": 21.7, "mean_absolute_difference_in_changes_between_members_as_percent_of_their_mean_size": 30.8}, "one-shot HSE06 against r²SCAN+rVV10": {"on_each_member's_sign": {"agree": 8, "disagree": 0}, "on_each_pair's_order": {"agree": 23, "disagree": 0, "too_close_to_tell": 5}, "mean_difference": 0.311, "mean_absolute_difference_as_percent_of_the_mean_size": 24.9, "mean_absolute_difference_in_changes_between_members_as_percent_of_their_mean_size": 14.1}, "HSE06 against r²SCAN+rVV10": {"on_each_member's_sign": {"agree": 8, "disagree": 0}, "on_each_pair's_order": {"agree": 23, "disagree": 0, "too_close_to_tell": 5}, "mean_difference": 0.306, "mean_absolute_difference_as_percent_of_the_mean_size": 24.5, "mean_absolute_difference_in_changes_between_members_as_percent_of_their_mean_size": 14.0}}}, {"quantity": "the mean surface stress, in N/m", "methods_and_checks": ["Single points, in VASP unless another code is named, on r²SCAN+rVV10 structures that the learned potential PET-MAD searched, at 0 K with static nuclei. One-shot HSE06 is HSE06's energy and levels on r²SCAN+rVV10's orbitals, without self-consistency. It hasn't been checked against measurements. A search with twice the effort, from another seed, found a lower form, by over 0.02 J/m², in 3 of 34 films with an ending or moved ions that keep their phase. The largest gain was 0.09 J/m², or 8% of their mean surface energy. The records give the forms so found, but a film with no such start may have missed as much."], "members": [{"member": "antipolar orthorhombic (Pbca), (100)", "note": "The bare film that its change counts from is only metastable, 0.36 J/m² over one that has left the phase, in r²SCAN+rVV10. Some of its molecules are on no cation, and its levels depend on how those are turned, so they aren't compared.", "r²SCAN+rVV10": -2.46}, {"member": "monoclinic (P2₁/c), (001)", "note": "Some of its molecules are on no cation, and its levels depend on how those are turned, so they aren't compared.", "r²SCAN+rVV10": -0.09}, {"member": "monoclinic (P2₁/c), (010)", "note": "Some of its molecules are on no cation, and its levels depend on how those are turned, so they aren't compared.", "r²SCAN+rVV10": -0.92}, {"member": "monoclinic (P2₁/c), (100)", "note": "It lies on another cut of the crystal than the one that breaks the fewest bonds, on which it ended higher or left its phase. Like films may lie on either cut, and a difference between them can be mainly due to that. The bare film that its change counts from lies on another cut of the crystal, so that change includes rearranging the film from one cut to the other. Some of its molecules are on no cation, and its levels depend on how those are turned, so they aren't compared.", "r²SCAN+rVV10": -1.15}, {"member": "polar orthorhombic (Pca2₁), (001)", "note": "It has left its phase, as it was cut, and its middle fits the monoclinic (P2₁/c) crystal. Some of its molecules are on no cation, and its levels depend on how those are turned, so they aren't compared."}, {"member": "polar orthorhombic (Pca2₁), (010)", "note": "The bare film that its change counts from is only metastable, 0.40 J/m² over one that has left the phase, in r²SCAN+rVV10. Some of its molecules are on no cation, and its levels depend on how those are turned, so they aren't compared.", "r²SCAN+rVV10": -2.23}, {"member": "polar orthorhombic (Pca2₁), (100)", "note": "The bare film that its change counts from is only metastable, 0.04 J/m² over one that has left the phase, in r²SCAN+rVV10. Some of its molecules are on no cation, and its levels depend on how those are turned, so they aren't compared.", "r²SCAN+rVV10": -0.96}, {"member": "tetragonal (P4₂/nmc), (001)", "note": "A film that we count as having left this phase is 0.34 J/m² lower in r²SCAN+rVV10. Any faces with which it leaves its phase are passed over, so its faces needn't be those that it has at other thicknesses. The bare film that its change counts from is only metastable, 0.13 J/m² over one that has left the phase, in r²SCAN+rVV10. Some of its molecules are on no cation, and its levels depend on how those are turned, so they aren't compared.", "r²SCAN+rVV10": -1.03}, {"member": "tetragonal (P4₂/nmc), (110)", "note": "The bare film that its change counts from is only metastable, 0.64 J/m² over one that has left the phase, in r²SCAN+rVV10. Some of its molecules are on no cation, and its levels depend on how those are turned, so they aren't compared.", "r²SCAN+rVV10": -0.13}]}, {"quantity": "the polar shift in the film's middle, as a percentage of the crystal's", "methods_and_checks": ["Single points, in VASP unless another code is named, on r²SCAN+rVV10 structures that the learned potential PET-MAD searched, at 0 K with static nuclei. One-shot HSE06 is HSE06's energy and levels on r²SCAN+rVV10's orbitals, without self-consistency. It hasn't been checked against measurements. A search with twice the effort, from another seed, found a lower form, by over 0.02 J/m², in 3 of 34 films with an ending or moved ions that keep their phase. The largest gain was 0.09 J/m², or 8% of their mean surface energy. The records give the forms so found, but a film with no such start may have missed as much. With hydrogen on the faces, the levels depend on which of several nearly tied arrangements is lowest. In 33 of our first 94 watered films with several forms, those within 0.1 eV of each other differed by over 0.5 eV in the vacuum's step, and by up to 1.9 eV, or 30% of an ionisation energy."], "members": [{"member": "polar orthorhombic (Pca2₁), (001)", "note": "It has left its phase, as it was cut, and its middle fits the monoclinic (P2₁/c) crystal. Some of its molecules are on no cation, and its levels depend on how those are turned, so they aren't compared."}, {"member": "polar orthorhombic (Pca2₁), (010)", "note": "The bare film that its change counts from is only metastable, 0.40 J/m² over one that has left the phase, in r²SCAN+rVV10. Some of its molecules are on no cation, and its levels depend on how those are turned, so they aren't compared.", "r²SCAN+rVV10": 104.0}, {"member": "polar orthorhombic (Pca2₁), (100)", "note": "The bare film that its change counts from is only metastable, 0.04 J/m² over one that has left the phase, in r²SCAN+rVV10. Some of its molecules are on no cation, and its levels depend on how those are turned, so they aren't compared.", "r²SCAN+rVV10": 101.0}]}]}